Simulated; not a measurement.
{"formula": "BiSbSe3", "space_group": "Pnma", "property": "surface energy and band edges", "of": {"face": "(1 0 3)", "termination": "Se, with Se at 0.21 Å, BiSbSe at 1.71 Å, Sb at 2.02 Å, Se at 2.47 Å, Bi at 2.64 Å and Se at 3.21 Å beneath it as cut"}, "method": {"name": "r²SCAN+rVV10 on a slab", "program": "dft"}, "notes": ["The cut isn't flat, but goes round some atoms.", "The cut breaks 4.2 Sb–Se (3.21 Å) and 2.8 Bi–Se (3.04 Å) bonds per nm², for the two new faces together.", "The slab is bare and stoichiometric. A learned potential (PET-OMat) chose its cut and starting positions, from which r²SCAN+rVV10 relaxed it.", "The values leave out spin–orbit coupling.", "The remaining notes are on the crystal's structure and ground state.", "The ground state's band edges weren't searched for again with spin–orbit coupling, so its gap with that may be too wide. The ground state's two gaps alone don't show whether spin–orbit coupling has inverted the bands.", "Without spin–orbit coupling, the gap in r²SCAN+rVV10 of a compound of Pb, Bi or Po can be far wider than the real one, as it is in PbTe and Bi₂Te₃.", "With spin–orbit coupling a gap in r²SCAN+rVV10 is usually too narrow, unless the bands are inverted, so it needn't be nearer the real one than the gap without."], "caution": "Some of these results are doubtful; see the notes after them.", "values": {"surface_energy_J_per_m2": null, "ionisation_energy_eV": null, "electron_affinity_eV": null}, "structure": {"cell": {"a": 10.868, "b": 4.076, "c": 13.413}, "sites": [["Bi", "4c", 0.163, 0.25, 0.0378], ["Sb", "4c", 0.0363, 0.25, 0.6367], ["Se", "4c", 0.1457, 0.25, 0.4605], ["Se", "4c", 0.3183, 0.25, 0.2102], ["Se", "4c", 0.4741, 0.25, 0.6293]], "relaxed_in": "r²SCAN+rVV10", "starting_structure": "a calculated one from the Alexandria database", "slab": {"atoms": 60, "thickness_A": 12.4, "surface_cell": {"a": 4.08, "b": 35.25, "gamma": 90.0}}}, "ground_state": {"method": "r²SCAN+rVV10", "program": "dft", "energy_above_hull_meV_per_atom": 13, "magnetic_order": "none"}, "notes_on_the_results": {"notes": ["More than 3.5 Å below the face, neighbouring atoms move 0.7 Å against each other as the slab relaxes, so it may no longer be a piece of this crystal. So its figures are unreliable, and none is given as a value.", "The remaining notes are on the crystal's structure and ground state.", "Another structure of this formula, one from the Materials Project in space group Pnma too but with its atoms arranged differently, lies 8 meV per atom below the crystal."], "on_the_method": {"known_error": "None applies, since it gives no value."}}, "run_times": {"this_property": ["The learned potential PET-OMat, first guess at the structure, which DFT may not use (20 atoms): 11 s on 4 vCPUs (AMD EPYC).", "The learned potential PET-OMat, screening and relaxations of candidate slabs, 3 runs (at most 128 atoms): from 99 s (1 face) to 8.8 min (14 faces) on 16 vCPUs (AMD EPYC), summing to 14 min.", "r²SCAN+rVV10 relaxation in a fixed cell, 7 runs (cell with vacuum): from 20 s (20 atoms, 8 k-points, 6 steps) to 5.0 min (100 atoms, 6 k-points, 6 steps) on 16 vCPUs (AMD EPYC), summing to 13 min.", "r²SCAN+rVV10 single point, 4 runs (20 atoms): from 20 s (20 k-points) to 34 s (10 k-points, cell with vacuum) on 4 vCPUs (AMD EPYC), summing to 1.7 min.", "r²SCAN+rVV10 single point, 11 runs: from 11 s (20 atoms, 63 k-points) to 2.6 min (100 atoms, 7 k-points, cell with vacuum) on 16 vCPUs (AMD EPYC), summing to 11 min.", "r²SCAN+rVV10 single point with band energies, 3 runs (cell with vacuum): from 75 s (40 atoms, 10 k-points, bands at 21 k-points) to 8.3 min (100 atoms, 7 k-points, bands at 15 k-points) on 16 vCPUs (AMD EPYC), summing to 12 min.", "r²SCAN+rVV10 single point with band energies, 2 runs (20 atoms, bands at 1 k-point): 17 s (12 k-points) and 25 s (32 k-points) on 4 vCPUs (AMD EPYC).", "HSE06 single point with band energies (20 atoms, 32 k-points, bands at 5 k-points): 67 s on 32 vCPUs (AMD EPYC).", "HSE06 single point, 3 runs (cell with vacuum): from 40 s (20 atoms, 6 k-points) to 11 min (60 atoms, 4 k-points) on 16 vCPUs (AMD EPYC), summing to 15 min.", "Together these used 18 vCPU-hours.", "These runs were for 4 cuts of its faces together."]}}